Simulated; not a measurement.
{"material": "amorphous SiO₂/largely crystalline HfO₂ with an oxide layer of 50% Ta and 50% W, at 3.6×10¹⁴ cations/cm²", "family": "thinner and thicker dipole layers between amorphous silica and largely crystalline hafnia", "design": {"dopant": "W", "codopant": "Ta", "share": 50, "cations": 4}, "added_cations_1e14_per_cm2": {"Ta": 1.81, "W": 1.81}, "method": "Learned potentials made this structure. NEP89 quenched the two films, and PET-MAD relaxed them, and then, with every mass set to 25 u, melted the middle of the stack at 5000 K, held it at 3200 K for 4.5 ps, cooled it to 1400 K in 9 ps and then to 100 K, and relaxed it. r²SCAN at 500 eV (PAW, Γ point, dipole correction) then relaxed it for up to 12 steps, towards 0.12 eV/Å. Atoms tagged 0 stayed where the potentials put them, and those tagged 2 moved as one body. The undoped stacks' and crystalline oxides' values were calculated beforehand in the DFT code, with the same PAW files. A threshold shift is the vacuum step of a blank, which is the same stack with a layer of HfO₂, less this stack's. The blank's layer has as many cations as this one. What HSE06 adds to the blank is taken from a blank with eight. No cell was tested for whether bonds still join the silica to the hafnia.", "check_against_measurements": "At this dose the method failed its check. With La, Al and Y, mean shifts from the blank were 0.165 V off, where predicting no shift gives 0.166, though the three came out in the measured order. From the stack with no layer, which wasn't the check's zero, they were 0.05 V off. The measured values were interpolated or scaled from other doses, and the other elements and quantities are unchecked at this one. Measured with Ta alone, in other stacks: about +0.1 V from a cap of unknown dose (Sato et al., VLSI Symposium 2008). No measured shift was compared for W.", "limits": "There is no silicon channel, gate metal or fixed charge, and the layer was put at the interface by hand. The potentials have no explicit long-range electrostatics. PET-MAD's energies favour large dipoles more than r²SCAN's do, so it probably exaggerates differences between layers. The slab's free faces can set its gap. The melt's height is fixed by an assumed volume for each oxide, which the added thickness mostly repeats.", "note": "This is one small glass. Its step scatters from glass to glass by 0.6 to 1.2 V, depending on the layer, so only the mean of many is a prediction. A state's shares are as the DFT code divides it among the atoms, and another division would give other shares.", "zero_of_the_shifts": "The blank only adds HfO₂ to HfO₂, which should shift nothing, yet its vacuum step lies 0.21 ± 0.05 V from that of the stack with no layer, for an unknown cause. So the zero of these shifts is unsure by about that much, and those from the blank were mostly more negative than the measured ones. This layer's mean shift is negative from the blank and positive from the stack with no layer, so the calculation doesn't show which way it moves a threshold.", "threshold_shift_of_all_cells_V": {"mean": -0.165, "standard_error": 0.078, "cells": 126, "mean_from_the_stack_with_no_layer": 0.047}, "r2SCAN": {"vacuum_step_hafnia_less_silica_eV": -1.034, "slab_gap_eV": 2.633, "highest_filled_state_shares": {"O": 0.95, "Si": 0.0, "Hf": 0.05, "W": 0.0, "Ta": 0.0}, "lowest_empty_state_shares": {"O": 0.39, "Si": 0.01, "Hf": 0.03, "W": 0.53, "Ta": 0.04}, "threshold_shift_V": -0.363, "largest_force_left_eV_per_angstrom": 0.061, "dopants": {"Ta": {"effective_coordination_number": 4.77, "oxygen_bond_angstrom": 1.928, "share_of_its_oxygens_on_Si": 0.27, "share_of_its_oxygens_on_Hf": 0.55}, "W": {"effective_coordination_number": 4.71, "oxygen_bond_angstrom": 1.846, "share_of_its_oxygens_on_Si": 0.1, "share_of_its_oxygens_on_Hf": 0.7}}, "Si_O_Si_bridges": 44, "oxygens_on_one_Si": 8, "O_O_bonds": 0}, "structure_from_the_learned_potentials": {"cell_angstrom": [10.5, 10.5, 29.0], "elements": "O Si Si Si O O O Si O O O Si Si O Si O Si Si Si O Si O O Si O O O Si Si O O O O O Si O O Si O O Si O O O O Si O O Si O O O O Si O Si O O O Si Si O O Si O O O O O O O O O O O O O O O Hf O O O Hf O O O Hf O O Hf O Hf O O O O Hf O O O Hf O O Hf O O Hf Hf Hf O O O Hf O Hf O O O O O Hf Hf Hf Hf O O O Hf Hf O O Hf O O O Hf Hf Hf O Hf O O O O O W O W O O O O O O O Ta Ta O", "tags": "001111000001101110010001101001100011101001111100110101001111100011011110122121111112121212212111211222211221211221212212121221111222122211212221111111111111111", "positions_angstrom": [[3.377, 3.662, 6.165], [4.443, 4.417, 7.148], [7.279, 6.718, 9.27], [2.906, 1.839, 13.846], [9.436, 6.29, 11.424], [7.558, 6.502, 13.325], [4.053, 10.207, 8.613], [3.452, 9.07, 7.61], [10.32, 10.194, 5.978], [0.429, 7.787, 7.261], [9.6, 4.135, 7.476], [3.444, 9.766, 12.68], [4.754, 0.294, 9.976], [0.727, 4.237, 5.521], [4.231, 4.379, 12.876], [2.223, 6.038, 15.54], [0.561, 8.612, 13.037], [1.226, 7.245, 8.61], [0.24, 4.218, 8.595], [0.598, 4.566, 14.17], [5.361, 7.169, 7.093], [0.87, 9.965, 8.433], [9.397, 2.346, 5.487], [9.686, 7.7, 10.686], [0.915, 1.218, 10.166], [4.699, 8.564, 6.706], [8.057, 2.229, 10.524], [9.644, 3.925, 5.889], [10.428, 0.563, 9.108], [1.92, 9.354, 12.547], [9.078, 10.496, 9.825], [4.219, 6.012, 7.026], [7.773, 5.666, 8.12], [6.551, 6.678, 6.101], [1.264, 2.273, 11.309], [4.518, 4.184, 11.292], [2.2, 3.397, 10.593], [0.819, 9.331, 6.933], [3.728, 0.382, 13.886], [2.749, 7.837, 8.448], [1.814, 3.294, 6.367], [8.449, 7.826, 9.617], [2.139, 1.565, 12.446], [4.38, 8.615, 13.449], [8.239, 4.197, 12.133], [1.665, 5.77, 14.04], [6.019, 4.172, 6.756], [0.948, 5.666, 8.706], [7.859, 0.629, 10.734], [6.388, 0.181, 10.138], [9.992, 1.498, 7.855], [9.888, 8.73, 11.926], [1.41, 1.772, 5.957], [3.779, 3.358, 10.118], [2.364, 9.515, 6.482], [7.235, 5.285, 6.611], [5.607, 4.924, 13.498], [4.316, 1.836, 10.092], [0.62, 7.81, 9.981], [9.116, 3.26, 11.172], [7.983, 5.786, 11.959], [4.112, 3.984, 8.673], [5.928, 7.349, 8.621], [10.37, 1.303, 6.273], [6.95, 6.024, 10.701], [10.356, 2.638, 12.033], [1.483, 3.366, 7.965], [8.097, 0.356, 12.32], [4.117, 10.021, 11.262], [9.974, 3.904, 9.955], [2.95, 5.335, 13.116], [8.346, 4.826, 5.494], [0.618, 1.965, 17.288], [3.365, 5.304, 21.695], [10.364, 0.054, 21.692], [8.466, 1.348, 19.781], [6.864, 7.832, 21.505], [5.225, 3.778, 19.154], [4.027, 2.956, 13.625], [3.402, 7.962, 19.464], [5.083, 6.593, 19.861], [8.994, 7.911, 17.663], [4.501, 9.774, 16.319], [10.365, 3.83, 23.081], [2.923, 9.699, 18.649], [8.613, 2.537, 23.452], [7.972, 5.071, 15.778], [1.614, 1.167, 21.975], [6.702, 1.309, 17.863], [5.114, 7.789, 23.46], [3.365, 3.829, 23.078], [8.462, 9.169, 19.814], [5.116, 1.166, 21.975], [9.315, 2.089, 14.772], [1.578, 6.908, 19.828], [6.747, 6.438, 17.91], [3.363, 2.578, 21.491], [8.754, 0.332, 14.23], [5.01, 1.37, 19.844], [1.618, 4.977, 23.512], [3.364, 0.051, 21.689], [8.614, 6.422, 21.992], [1.614, 2.536, 23.446], [8.046, 4.036, 18.523], [1.778, 5.884, 17.419], [8.615, 10.233, 23.509], [10.365, 5.306, 21.699], [6.877, 7.911, 19.352], [10.364, 9.086, 23.087], [0.243, 3.2, 15.553], [3.587, 6.91, 17.763], [5.114, 2.536, 23.447], [10.357, 2.582, 21.494], [8.656, 5.635, 17.628], [5.115, 4.976, 23.51], [10.214, 8.044, 19.416], [10.356, 7.833, 21.506], [8.612, 7.79, 23.467], [6.143, 7.706, 15.343], [6.863, 2.58, 21.492], [0.895, 7.697, 17.621], [8.614, 1.17, 21.977], [6.964, 2.653, 19.353], [5.117, 6.418, 21.988], [6.866, 3.829, 23.08], [0.065, 10.051, 18.632], [5.141, 9.082, 19.69], [9.865, 7.207, 15.343], [4.994, 0.025, 18.293], [3.365, 9.085, 23.084], [6.866, 5.305, 21.697], [1.616, 10.232, 23.506], [8.35, 10.491, 18.271], [5.113, 10.232, 23.507], [1.612, 7.79, 23.459], [8.616, 4.978, 23.513], [4.958, 5.437, 18.066], [3.392, 2.708, 19.35], [6.865, 9.084, 23.086], [2.885, 4.405, 18.322], [1.615, 6.419, 21.989], [6.865, 0.052, 21.692], [3.362, 7.83, 21.504], [8.779, 6.555, 19.738], [0.045, 4.791, 17.073], [8.95, 10.176, 16.247], [1.558, 0.562, 17.912], [3.359, 1.458, 17.718], [5.367, 9.245, 14.899], [1.892, 2.208, 15.009], [10.385, 9.527, 14.241], [1.417, 10.005, 16.444], [5.218, 5.166, 16.105], [1.07, 7.126, 13.364], [6.702, 10.358, 14.581], [6.706, 9.35, 17.887], [10.257, 8.632, 16.28], [6.529, 5.799, 14.893], [1.796, 1.424, 19.74]]}, "structure_after_r2SCAN": {"cell_angstrom": [10.5, 10.5, 29.0], "elements": "O Si Si Si O O O Si O O O Si Si O Si O Si Si Si O Si O O Si O O O Si Si O O O O O Si O O Si O O Si O O O O Si O O Si O O O O Si O Si O O O Si Si O O Si O O O O O O O O O O O O O O O Hf O O O Hf O O O Hf O O Hf O Hf O O O O Hf O O O Hf O O Hf O O Hf Hf Hf O O O Hf O Hf O O O O O Hf Hf Hf Hf O O O Hf Hf O O Hf O O O Hf Hf Hf O Hf O O O O O W O W O O O O O O O Ta Ta O", "tags": "001111000001101110010001101001100011101001111100110101001111100011011110122121111112121212212111211222211221211221212212121221111222122211212221111111111111111", "positions_angstrom": [[3.377, 3.662, 6.165], [4.443, 4.417, 7.148], [7.275, 6.713, 9.27], [2.904, 1.834, 13.831], [9.427, 6.283, 11.421], [7.54, 6.509, 13.325], [4.053, 10.207, 8.613], [3.452, 9.07, 7.61], [10.32, 10.194, 5.978], [0.429, 7.787, 7.261], [9.6, 4.135, 7.476], [3.416, 9.758, 12.653], [4.751, 0.299, 9.97], [0.727, 4.237, 5.521], [4.221, 4.362, 12.876], [2.158, 5.987, 15.532], [0.545, 8.612, 13.022], [1.226, 7.245, 8.61], [0.24, 4.218, 8.595], [0.558, 4.55, 14.118], [5.361, 7.169, 7.093], [0.87, 9.965, 8.433], [9.397, 2.346, 5.487], [9.677, 7.688, 10.677], [0.914, 1.218, 10.164], [4.699, 8.564, 6.706], [8.054, 2.228, 10.524], [9.644, 3.925, 5.889], [10.428, 0.563, 9.108], [1.885, 9.378, 12.512], [9.075, 10.495, 9.816], [4.219, 6.012, 7.026], [7.773, 5.666, 8.12], [6.551, 6.678, 6.101], [1.26, 2.283, 11.296], [4.503, 4.168, 11.293], [2.185, 3.408, 10.572], [0.819, 9.331, 6.933], [3.702, 0.365, 13.87], [2.749, 7.837, 8.448], [1.814, 3.294, 6.367], [8.444, 7.822, 9.608], [2.155, 1.583, 12.42], [4.324, 8.585, 13.419], [8.232, 4.197, 12.132], [1.634, 5.751, 14.017], [6.019, 4.172, 6.756], [0.948, 5.666, 8.706], [7.854, 0.629, 10.719], [6.383, 0.191, 10.116], [9.992, 1.498, 7.855], [9.869, 8.719, 11.913], [1.41, 1.772, 5.957], [3.768, 3.355, 10.112], [2.364, 9.515, 6.482], [7.235, 5.285, 6.611], [5.598, 4.926, 13.468], [4.301, 1.834, 10.084], [0.612, 7.805, 9.978], [9.11, 3.263, 11.169], [7.973, 5.785, 11.964], [4.112, 3.984, 8.673], [5.928, 7.349, 8.621], [10.37, 1.303, 6.273], [6.947, 6.025, 10.702], [10.351, 2.636, 12.024], [1.483, 3.366, 7.965], [8.086, 0.329, 12.297], [4.119, 10.024, 11.254], [9.962, 3.908, 9.949], [2.927, 5.3, 13.112], [8.346, 4.826, 5.494], [0.557, 1.892, 17.222], [3.264, 5.215, 21.654], [10.263, -0.036, 21.651], [8.362, 1.257, 19.738], [6.763, 7.742, 21.464], [5.136, 3.696, 19.084], [4.041, 2.939, 13.635], [3.312, 7.888, 19.427], [4.985, 6.508, 19.817], [8.907, 7.859, 17.613], [4.42, 9.752, 16.277], [10.264, 3.741, 23.04], [2.832, 9.631, 18.618], [8.512, 2.447, 23.411], [7.935, 5.03, 15.755], [1.514, 1.078, 21.933], [6.605, 1.23, 17.817], [5.013, 7.7, 23.419], [3.264, 3.74, 23.036], [8.367, 9.081, 19.777], [5.016, 1.077, 21.934], [9.278, 2.058, 14.742], [1.496, 6.817, 19.789], [6.673, 6.358, 17.88], [3.262, 2.488, 21.45], [8.707, 0.304, 14.214], [4.917, 1.298, 19.803], [1.518, 4.887, 23.47], [3.264, -0.038, 21.648], [8.514, 6.333, 21.951], [1.513, 2.447, 23.404], [7.952, 3.94, 18.486], [1.69, 5.825, 17.408], [8.514, 10.144, 23.467], [10.265, 5.217, 21.658], [6.78, 7.839, 19.312], [10.263, 8.997, 23.046], [0.201, 3.179, 15.504], [3.505, 6.838, 17.729], [5.014, 2.446, 23.406], [10.256, 2.492, 21.452], [8.583, 5.547, 17.639], [5.014, 4.886, 23.469], [10.126, 7.98, 19.382], [10.255, 7.744, 21.465], [8.511, 7.701, 23.426], [6.082, 7.69, 15.324], [6.762, 2.49, 21.451], [0.792, 7.613, 17.615], [8.513, 1.08, 21.936], [6.864, 2.554, 19.314], [5.016, 6.329, 21.947], [6.765, 3.739, 23.039], [-0.03, 9.976, 18.58], [5.047, 9.006, 19.65], [9.865, 7.204, 15.266], [4.91, -0.049, 18.258], [3.264, 8.995, 23.043], [6.766, 5.215, 21.656], [1.515, 10.142, 23.464], [8.259, 10.404, 18.23], [5.013, 10.142, 23.465], [1.511, 7.701, 23.418], [8.516, 4.888, 23.471], [4.876, 5.366, 18.016], [3.309, 2.646, 19.319], [6.764, 8.995, 23.045], [2.796, 4.336, 18.296], [1.514, 6.33, 21.948], [6.765, -0.038, 21.651], [3.262, 7.74, 21.462], [8.701, 6.47, 19.685], [-0.029, 4.724, 17.032], [8.857, 10.12, 16.202], [1.488, 0.502, 17.884], [3.266, 1.402, 17.682], [5.304, 9.221, 14.867], [1.87, 2.201, 14.979], [10.359, 9.541, 14.209], [1.347, 9.915, 16.419], [5.166, 5.119, 16.054], [1.093, 7.133, 13.338], [6.634, 10.331, 14.528], [6.613, 9.268, 17.845], [10.196, 8.6, 16.26], [6.5, 5.782, 14.886], [1.688, 1.346, 19.687]]}, "run_times": ["melt and quench of 2 cells with the learned potential PET-MAD, 64 runs (159 atoms): 2,509 to 5,052 s each on 4 vCPUs (AMD EPYC, Intel Xeon).", "r²SCAN relaxation, 128 runs (159 atoms): 104 to 680 s each on 16 vCPUs (AMD EPYC, Intel Xeon).", "HSE06 single point, 4 runs (159 atoms): 399 to 726 s each on 16 vCPUs (AMD EPYC)."]}